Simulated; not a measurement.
{"formula": "NaAlSi2O6", "space_group": "C2/c", "property": "surface energy and band edges", "of": {"face": "(1 0 0)", "termination": "half a plane of NaAl, with O at 0.98 Å beneath it as cut"}, "method": {"name": "r²SCAN on a slab, with HSE06 for the band edges that are marked so", "program": "dft", "known_error": "In our tests on ten faces, ionisation energies were on average 0.4 eV off in HSE06 and 0.8 in r²SCAN, and up to 1.1 and 1.7 too low (MgO), and seven faces' affinities 0.3 and 0.4 eV off on average, and up to 0.9 and 1.2; the surface energy is untested."}, "notes": ["The cut leaves half of one plane on each side, and a face that ends in a whole plane can have very different values.", "The cut breaks 17.9 Na–O (2.36 to 2.74 Å) and 13.4 Al–O (1.85 to 1.99 Å) bonds per nm², for the two new faces together.", "The slab is bare and stoichiometric. A learned potential (PET-OMat) chose its cut and starting positions, from which r²SCAN relaxed it, with its middle held. A reconstruction may have been missed.", "The remaining notes are on the crystal's structure and ground state.", "The gap in r²SCAN is typically 20 to 30% too narrow, by our tests."], "caution": "Some of these results are doubtful; see the notes after them.", "structure": {"cell": {"a": 9.431, "b": 8.562, "c": 5.228, "beta": 107.63}, "sites": [["Na", "4e", 0, 0.1995, 0.25], ["Al", "4e", 0, 0.5936, 0.25], ["Si", "8f", 0.2093, 0.0936, 0.7716], ["O", "8f", 0.1092, 0.4237, 0.1284], ["O", "8f", 0.1385, 0.2635, 0.7055], ["O", "8f", 0.1463, 0.0075, 0.9935]], "relaxed_in": "r²SCAN", "starting_structure": "a measured one from the Crystallography Open Database", "slab": {"atoms": 100, "thickness_A": 22.5, "surface_cell": {"a": 5.23, "b": 8.56, "gamma": 90.0}}}, "values": {"surface_energy_J_per_m2": 1.11, "ionisation_energy_eV": 5.54, "electron_affinity_eV": -0.81, "ionisation_energy_hse06_eV": 6.37, "electron_affinity_hse06_eV": -1.05, "tensile_surface_stress_averaged_over_directions_N_per_m": -3.6, "outer_atoms_move_out_from_slab_middle_A": {"Na": 0.0, "Al": -1.3}}, "ground_state": {"method": "r²SCAN", "program": "dft", "energy_above_hull_meV_per_atom": 0, "magnetic_order": "none"}, "notes_on_the_results": {"notes": ["Relaxing forms new Si–O bonds of 1.66 Å.", "It moves Al atoms by up to 1.3 Å, so the values are of a face that has rearranged, and may no longer end as it was cut.", "The slab's lowest empty level lies 1.2 eV below the crystal's conduction band. It isn't counted as a state of the face, since it is bound by under 0.7 eV, if at all, and so probably spreads into the vacuum.", "The gap is wider than any in our tests, so the band edges may be off by more than in those.", "The remaining notes are on the crystal's structure and ground state.", "Learned potentials relaxed some other structures of this formula and put them higher, and DFT didn't calculate them, so one may still be lower."]}, "run_times": {"this_property": ["The learned potential PET-OMat, first guess at the structure, which DFT may not use (20 atoms): 8 s on 4 vCPUs (AMD EPYC).", "The learned potential PET-OMat, screening and relaxations of candidate slabs, 4 runs: from 3.4 min (at most 128 atoms, 1 face) to 12 min (at most 128 atoms, 15 faces) on 16 vCPUs, summing to 28 min.", "r²SCAN relaxation in a fixed cell, 6 runs (cell with vacuum): from 10 s (60 atoms, 12 k-points, 5 steps) to 73 s (100 atoms, 8 k-points, 5 steps) on 16 vCPUs, summing to 3.6 min.", "r²SCAN single point, 8 runs (cell with vacuum): from 11 s (60 atoms, 6 k-points) to 41 s (100 atoms, 12 k-points) on 16 vCPUs (Intel Xeon), summing to 3.1 min.", "r²SCAN single point, 4 runs: from 11 s (20 atoms, 4×4×4 k-mesh) to 57 s (40 atoms, 6 k-points, cell with vacuum) on 4 vCPUs (Intel Xeon), summing to 1.9 min.", "r²SCAN single point with band energies, 3 runs (cell with vacuum): from 69 s (60 atoms, 16 k-points, bands at 29 k-points) to 2.2 min (100 atoms, 12 k-points, bands at 20 k-points) on 16 vCPUs (Intel Xeon), summing to 5.0 min.", "r²SCAN single point with band energies, 2 runs (20 atoms, bands at 1 k-point): 8 s (30 k-points) and 17 s (36 k-points) on 4 vCPUs (Intel Xeon).", "HSE06 single point with band energies (20 atoms, 30 k-points, bands at 1 k-point): 11 s on 16 vCPUs (Intel Xeon).", "HSE06 single point, 3 runs (cell with vacuum): from 46 s (60 atoms, 4 k-points) to 83 s (60 atoms, 6 k-points) on 16 vCPUs (Intel Xeon), summing to 3.1 min.", "Together these used 12 vCPU-hours.", "These runs were for 3 cuts of its faces together."]}}